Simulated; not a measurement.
{"formula": "Li2FeO3", "space_group": "C2", "property": "electric field gradients and quadrupole couplings", "method": {"name": "r²SCAN+U (U = 2.5 eV on Fe)", "program": "dft", "known_error": "In our tests on 74 crystals, none a known magnet or with a U, 83 quadrupole couplings lay typically 10% from the measured ones, but small ones can be far off, and in four salts with nearly degenerate d orbitals Fe's Mössbauer splittings were mostly 1.6 to 3 times too large."}, "notes": ["The gradients are for atoms at rest. Vzz is the tensor's principal value of largest size. A coupling is the size of eQVzz/h, for the isotope's tabulated quadrupole moment Q (Stone, IAEA, INDC(NDS)-0833, 2021). A site's number counts its element's sites in the structure's order.", "The gradients are those of the magnetic state, whose order, uneven filling of the orbitals or slight distortion can give a site a gradient or an asymmetry that the structure's symmetry forbids. Where it makes a site's atoms differ, the largest is given. An NQR line leaves out the hyperfine field of that order, which would split it.", "The remaining notes are on the crystal's structure and ground state.", "In our tests on oxides, the gap in r²SCAN with a U missed measured ones by 0.5 eV on average, and was about as often too wide as too narrow.", "r²SCAN+U can choose the wrong magnetic order, or give one to a crystal that really has none."], "caution": "Some of these results are doubtful; see the notes after them.", "values": {"sites": {"Li1": {"Vzz_1e21_V_per_m2": -0.126, "asymmetry": 0.18, "Vzz_axis": "towards a neighbouring O", "isotope": "7Li", "quadrupole_coupling_size_MHz": 0.121, "highest_NQR_line_MHz": 0.061}, "Li2": {"Vzz_1e21_V_per_m2": -0.048, "asymmetry": 0.75, "Vzz_axis": "towards a neighbouring O", "isotope": "7Li", "quadrupole_coupling_size_MHz": 0.047, "highest_NQR_line_MHz": 0.025}, "Li3": {"Vzz_1e21_V_per_m2": 0.174, "asymmetry": 0.29, "Vzz_axis": "towards a neighbouring O", "isotope": "7Li", "quadrupole_coupling_size_MHz": 0.168, "highest_NQR_line_MHz": 0.085}, "Li4": {"Vzz_1e21_V_per_m2": -0.015, "asymmetry": 0.93, "Vzz_axis": "along b", "isotope": "7Li", "quadrupole_coupling_size_MHz": 0.014, "highest_NQR_line_MHz": 0.008}, "Fe1": {"Vzz_1e21_V_per_m2": -0.86, "asymmetry": 0.46}, "Fe2": {"Vzz_1e21_V_per_m2": 2.16, "asymmetry": 0.33}, "O1": {"Vzz_1e21_V_per_m2": 8.83, "asymmetry": 0.45, "isotope": "17O", "quadrupole_coupling_size_MHz": 5.47, "highest_NQR_line_MHz": 1.58}, "O2": {"Vzz_1e21_V_per_m2": 9.03, "asymmetry": 0.43, "isotope": "17O", "quadrupole_coupling_size_MHz": 5.59, "highest_NQR_line_MHz": 1.62}, "O3": {"Vzz_1e21_V_per_m2": 9.59, "asymmetry": 0.39, "isotope": "17O", "quadrupole_coupling_size_MHz": 5.94, "highest_NQR_line_MHz": 1.73}}}, "structure": {"cell": {"a": 5.009, "b": 8.672, "c": 5.01, "beta": 109.6}, "sites": [["Li", "2a", 0, 0, 0], ["Li", "2a", 0, 0.3179, 0], ["Li", "2a", 0, 0.6439, 0], ["Li", "2b", 0, 0.4848, 0.5], ["Fe", "2b", 0, 0.1524, 0.5], ["Fe", "2b", 0, 0.8191, 0.5], ["O", "4c", 0.22, 0.9945, 0.7313], ["O", "4c", 0.2322, 0.1579, 0.2771], ["O", "4c", 0.2382, 0.3011, 0.7287]], "relaxed_in": "r²SCAN+U (U = 2.5 eV on Fe)", "starting_structure": "a calculated one from the Materials Project"}, "ground_state": {"method": "r²SCAN+U", "program": "dft", "energy_above_hull_meV_per_atom": 0, "magnetic_order": "antiferromagnetic"}, "notes_on_the_results": {"notes": ["Where the asymmetry is near 1, Vzz's sign and axis say little."]}, "run_times": {"this_property": ["r²SCAN+U single point with electric field gradients (24 atoms, 256 k-points, spin-polarised): 77 s on 16 vCPUs (Intel Xeon)."]}}